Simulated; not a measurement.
{"formula": "La3Co2", "space_group": "R-3c", "property": "electric field gradients and quadrupole couplings", "method": {"name": "r²SCAN", "program": "dft", "known_error": "In our tests on 74 crystals, 83 quadrupole couplings of various elements lay typically 10% from the measured ones, and within 25% four times in five, though small ones can be far off."}, "notes": ["The gradients are for atoms at rest. Vzz is the tensor's principal value of largest size. A coupling is the size of eQVzz/h, for the isotope's tabulated quadrupole moment Q (Stone, IAEA, INDC(NDS)-0833, 2021).", "The remaining notes are on the crystal's structure and ground state.", "r²SCAN puts the magnetic metals Cr, Fe and Co too low in energy beside many of their compounds, so one that has been made can seem unstable, most of all where that element is among its competing phases."], "caution": "Some of these results are doubtful; see the notes after them.", "values": {"sites": {"La": {"Vzz_1e21_V_per_m2": -7.49, "asymmetry": 0.44, "isotope": "139La", "quadrupole_coupling_size_MHz": 37.3, "highest_NQR_line_MHz": 7.84}, "Co": {"Vzz_1e21_V_per_m2": -3.8, "asymmetry": 0.0, "Vzz_axis": "along c (towards a neighbouring Co)", "isotope": "59Co", "quadrupole_coupling_size_MHz": 38.6, "highest_NQR_line_MHz": 8.27}}}, "structure": {"cell": {"a": 6.981, "c": 19.029}, "sites": [["La", "18e", 0.3321, 0, 0.25], ["Co", "12c", 0, 0, 0.1771]], "relaxed_in": "r²SCAN", "starting_structure": "a calculated one from the Open Quantum Materials Database"}, "ground_state": {"method": "r²SCAN", "program": "dft", "energy_above_hull_meV_per_atom": 153, "magnetic_order": "none"}, "notes_on_the_results": {"notes": ["By Löwdin's projections, Co's d orbitals hold 8.03 electrons, and dxy + dx²−y² − (dxz + dyz)/2 − dz² is +0.04, with z along the axis of Vzz. These counts move charge from anions to cations, so they compare only between sites with like neighbours, and to about 0.03 electron. A positive imbalance makes Vzz more positive, but uneven p orbitals, which aren't counted, often outweigh it.", "At La, a coarser mesh of k-points may change the gradient by up to a quarter, or by 0.04 × 10²¹ V/m² where it is small.", "The remaining notes are on the crystal's structure and ground state.", "Another structure of this formula, one built by analogy in space group Pnnm, lies 43 meV per atom below the crystal."]}, "run_times": {"this_property": ["r²SCAN single point with electric field gradients, 2 runs (10 atoms): 13 s (9×9×9 k-mesh) and 27 s (12×12×12 k-mesh) on 16 vCPUs (AMD EPYC).", "r²SCAN single point (10 atoms, 7×7×7 k-mesh): 52 s on 4 vCPUs (Intel Xeon).", "Together these used 14 vCPU-minutes."]}}